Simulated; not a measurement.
{"formula": "BaMgZnS3", "space_group": "Cmcm", "property": "refractive index and optical absorption", "method": {"name": "r²SCAN by independent particles, moved to HSE06's gap, without excitons, local fields, phonons or spin–orbit coupling", "program": "dft", "known_error": "In our tests on 54 crystals with direct gaps over 1.2 eV, it missed the refractive index measured below the gap by 3% on average, while Abbe numbers were about a quarter too high, and absorption near the edge was often only half the measured."}, "notes": ["The onsets share the error of HSE06's gap. In our tests on 150 semiconductors to which it gave 1 to 4 eV, HSE06 missed the measured gap by 0.3 eV on average, and was up to about 1 eV too narrow in ionic ones.", "Coordinates of k are in the reciprocal axes of the conventional cell.", "The remaining notes are on the crystal's structure and ground state.", "The gap in r²SCAN is typically 20 to 30% too narrow, by our tests."], "structure": {"cell": {"a": 3.97, "b": 13.571, "c": 9.92}, "sites": [["Ba", "4c", 0, 0.2524, 0.25], ["Mg", "4a", 0, 0, 0], ["Zn", "4c", 0, 0.5325, 0.25], ["S", "4c", 0, 0.9361, 0.25], ["S", "8f", 0, 0.3737, 0.5575]], "relaxed_in": "r²SCAN", "starting_structure": "a calculated one from the Alexandria database"}, "values": {"refractive_index_at_long_wavelengths": 2.25, "electronic_permittivity": 5.05, "refractive_index_at_589_nm": 2.33, "refractive_index_at_589_nm_by_polarisation": {"along a": 2.34, "along b": 2.33, "along c": 2.33}, "birefringence_at_long_wavelengths": 0.01, "birefringence_at_589_nm": 0.01, "abbe_number": 21, "onset_of_direct_absorption_at_1_per_μm_eV": 3.95, "onset_above_band_gap_eV": 0.78, "onset_of_direct_absorption_at_10_per_μm_eV": 4.72, "direct_absorption_at_589_nm_per_μm": 0, "efficiency_of_an_ideal_solar_cell_0.5_μm_thick_by_direct_absorption_percent": 0.3}, "ground_state": {"method": "r²SCAN", "program": "dft", "energy_above_hull_meV_per_atom": 35, "magnetic_order": "none"}, "notes_on_the_results": {"notes": ["Every transition is moved up by 0.56 eV, which makes the least direct gap 3.40 eV, as in HSE06. The band gap in HSE06 is 3.16 eV, and without phonons nothing is absorbed between the two.", "The transition across r²SCAN's least direct gap, at the zone-boundary point k = (0, 1, 0), is weak: its Kane energy 2|p|²/m is 0.20 eV, as a mean over polarisations (0.00 along a, 0.00 along b and 0.59 along c). The first transition at that point whose mean Kane energy is 1 eV or more lies 1.30 eV higher.", "Direct absorption that is under 1 per μm, but can still matter in a thick piece, begins at the least direct gap of 3.40 eV.", "Some polarisation reaches 1 per μm at 3.84 eV, and at 4.04 eV all of them do, a spread of 0.20 eV. By axis, it is first reached at 3.94 eV along a, 4.01 eV along b and 3.84 eV along c.", "Up to 10 eV, the mean ε₂, smoothed, has a peak of 11 at 6.6 eV.", "Sunlight (AM1.5G) offers 1.2 mA/cm² above the band gap of 3.16 eV, of which a film 500 nm thick on a mirror, with no reflection at its front, absorbs 0.1 by direct transitions. With only the radiative loss of a perfect absorber with that gap, a film's efficiency would be 0.3%."]}, "run_times": {"this_property": ["HSE06 single point with band energies (12 atoms, 48 k-points, bands at 1 k-point): 20 s on 16 vCPUs (AMD EPYC).", "r²SCAN single point with independent-particle optics, 2 runs (12 atoms, 81 k-points): 16 s (1 k-point for the optics, 34 empty bands) and 3.8 min (61 empty bands) on 4 vCPUs (AMD EPYC).", "Together these used 22 vCPU-minutes."]}}